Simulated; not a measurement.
{"formula": "TaPtSi", "space_group": "Pnma", "property": "relaxed structure and formation energy", "method": {"name": "r²SCAN", "program": "our DFT code", "known_error": "On alloys and other crystals with few anions or none in our tests, it missed measured formation enthalpies by 0.05 eV per atom and volumes by 1.5% on average. Its competing phases and elements may have used any of our builds. Put on one zero, their energies agreed within 0.13 meV per atom in nine of ten, but about one magnetic run in fifty ended in another state."}, "notes": ["A learned potential took the relaxation's first steps, and DFT finished it. No distortion of lower symmetry was looked for, except any that an order of spins or orbitals brings, so the crystal may be unstable against one.", "The values with spin–orbit coupling rest on a further run, with no atom moved. All the others leave it out. In our tests on six compounds, our DFT code and VASP differed by 0.01 eV per atom on average in the coupling's effect on the formation energy.", "The hull is built from a list of measured and predicted phases of these elements, in the same method. Most of those were relaxed by a learned potential and then loosely by DFT, which in a few left the potential's cell as it was.", "In our tests the cohesive energies of 22 transition metals missed by 0.4 eV per atom on average, and a compound carries its elements' errors in proportion.", "The states at the Fermi level are averaged over about 0.1 eV.", "The formation energy is relative to bcc Ta, fcc Pt and diamond Si.", "Our list of phases has no other structure of this formula, so none was compared.", "The relaxed crystal is itself among the listed phases, one from the Materials Project."], "values": {"formation_energy_eV_per_atom": -0.755, "energy_above_hull_meV_per_atom": 0, "cohesive_energy_eV_per_atom": 6.86, "band_gap_eV": 0.0, "states_at_fermi_level_per_eV_per_atom": 0.48, "unenhanced_sommerfeld_coefficient_mJ_per_K2_per_mol_of_atoms": 1.13, "density_g_per_cm3": 14.83, "volume_Å3_per_atom": 15.08, "magnetic_order": "none", "formation_energy_with_spin_orbit_eV_per_atom": -0.742, "band_gap_with_spin_orbit_eV": 0.0, "states_at_fermi_level_with_spin_orbit_per_eV_per_atom": 0.48, "dimensions_of_bonding": 3, "is_polar": false, "nearest_neighbours_Å": {"Pt–Si": 2.38, "Ta–Si": 2.65}, "neighbours": {"Ta": "5 Si (1 at 2.65, 2 at 2.71 and 2 at 2.79 Å), 6 Pt at 2.89 to 3.12 Å and 4 Ta (2 at 3.07 and 2 at 3.47 Å)", "Pt": "4 Si (1 at 2.38, 2 at 2.44 and 1 at 2.49 Å), 6 Ta at 2.89 to 3.12 Å and 2 Pt at 2.92 Å [distorted cuboctahedron]", "Si": "4 Pt (1 at 2.38, 2 at 2.44 and 1 at 2.49 Å) and 5 Ta (1 at 2.65, 2 at 2.71 and 2 at 2.79 Å)"}, "shortest_distances_of_other_pairs_Å": {"Si–Si": 3.7}, "lowest_mixture_of_other_formulas": [{"formula": "Ta5Si3", "space_group": "I4/mcm", "share_of_atoms": 0.5, "formation_energy_eV_per_atom": -0.669, "structure_is_from": "the Materials Project"}, {"formula": "Pt2Si", "space_group": "I4/mmm", "share_of_atoms": 0.438, "formation_energy_eV_per_atom": -0.769, "structure_is_from": "the Materials Project"}, {"formula": "TaPt2", "space_group": "Cmcm", "share_of_atoms": 0.062, "formation_energy_eV_per_atom": -0.817, "structure_is_from": "the Materials Project"}], "energy_above_that_mixture_meV_per_atom": -34}, "structure": {"cell": {"a": 6.437, "b": 3.803, "c": 7.393}, "sites": [["Ta", "4c", 0.0256, 0.25, 0.1619], ["Pt", "4c", 0.1526, 0.25, 0.5687], ["Si", "4c", 0.2707, 0.25, 0.874]], "relaxed_in": "r²SCAN", "before_relaxation": {"source": "a calculated one from the Materials Project", "space_group": "Pnma", "cell": {"a": 6.438, "b": 3.804, "c": 7.398}, "sites": [["Ta", "4c", 0.0255, 0.25, 0.1618], ["Pt", "4c", 0.1526, 0.25, 0.569], ["Si", "4c", 0.2705, 0.25, 0.8741]]}}, "notes_on_the_results": {"notes": ["No lower state came from starting with parallel or opposed spins."]}, "run_times": {"relaxation_and_ground_state": ["The learned potential PET-MAD, first guess at the structure, which DFT may not use (12 atoms): 12 s on 4 vCPUs (Intel Xeon).", "Our DFT code, r²SCAN single point, 8 runs (12 atoms): from 11 s (54 k-points, spin-polarised) to 28 s (200 k-points, spin-polarised, light settings) on 4 vCPUs (AMD EPYC), summing to 2.4 min.", "Our DFT code, r²SCAN single point, 4 runs: from 9 s (12 atoms, 500 k-points) to 19 s (24 atoms, 96 k-points, spin-polarised, light settings) on 16 vCPUs (AMD EPYC), summing to 56 s.", "Our DFT code, r²SCAN relaxation (12 atoms, 224 k-points, 6 steps): 12 s on 16 vCPUs (AMD EPYC).", "Our DFT code, r²SCAN single point with band energies (12 atoms, 240 k-points, bands at 220 k-points): 11 s on 16 vCPUs (AMD EPYC).", "Our DFT code, r²SCAN single point with density of states (12 atoms, 108 k-points, 864-point k-mesh for the density of states): 9 s on 16 vCPUs (AMD EPYC).", "Our DFT code, r²SCAN+SOC single point with density of states (12 atoms, 108 k-points, 864-point k-mesh for the density of states): 29 s on 16 vCPUs (AMD EPYC).", "Together these used 42 vCPU-minutes."]}}